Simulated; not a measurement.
{"series": "Cu through openings in monolayer GaSe", "what_changes": "the opening", "about": "These values are gathered from the members' own records, and the series may have further members that aren't given here. A pair of members is compared in the methods that have both. The methods disagree on it if two put it in opposite orders, each by more than any stated margin, and it's otherwise too close to tell if one is within that margin. Signs are counted likewise. A percentage is null where the mean size is within the margin. Agreement between methods doesn't show that they're right.", "quantities": [{"quantity": "the barrier for one neutral atom to pass through, from where it lands on the upper face (0 where it falls into the opening; a low one can hide a deep trap, as it leaves out the energy to get away), in eV", "methods_and_checks": ["Plane-wave PAW DFT in our DFT code, on a neutral, free-standing sheet. r²SCAN+rVV10 (in TaS₂ and NbS₂, rev-vdW-DF2) relaxed the minima and paths, which the learned potential PET-MAD-S 1.6 proposed, and the other functionals are single points at its structures. The barriers are unchecked, as we found no measured one for a metal's passage through a known opening. Against related measurements, mostly on supported sheets or bulk crystals, r²SCAN+rVV10 missed two of our marks. Taking a top under the free atom's energy plus 0.3 eV as passable, it gave 4 of 5 reported outcomes (3 of them inferred with DFT's help), but not the only one that was blocked, Au at bilayer silica. For K on graphene it gave a binding 46% (0.46 eV) stronger, and a height just over 7% lower, than those on graphite, against marks of 25% and 7%. It met our marks on 6 bond lengths in graphene's holes (1.2% off on average; 4 are EXAFS fits of N-doped carbon powders) and on adatoms' sites and magnetism (5 of 6 right, but not Co's site). The search can miss a lower path or minimum. A second one, with other random starts and twice the effort, moved 5 of 58 random cases' barriers by over 0.1 eV: one down by 0.4 eV (53%), and four up by 8 to 14%. Another learned potential led DFT to a barrier over 0.1 eV lower in 2 of 27 (by 4 to 5%), and to such a deeper minimum in 1 of 28 (by 7% of its binding). Cells about twice as large moved 10 barriers by 0.05 eV on average (1.5% of their mean, but 45% of the smallest), and their binding energies by up to 7%, though the cases that depend most on the k-mesh weren't among them. In 4 cases VASP, on the same structures, differed by up to 0.02 eV in the barrier (at most 8%) and up to 0.13 eV in the binding energy (29% of that one)."], "members": [{"member": "no defect", "note": "A trap lies on the path, out of which the atom has to climb about 0.7 eV in r²SCAN+rVV10, more than the barrier from above.", "r²SCAN+rVV10": 0.27, "HSE06+rVV10": 0.46, "rev-vdW-DF2": 0.39, "RPBE": 0.55}, {"member": "one Se vacancy in the upper face", "note": "A trap lies on the path, out of which the atom has to climb about 1.6 eV in r²SCAN+rVV10, more than the barrier from above. On the way from below the atom meets a trap, out of which it has to climb about 1.4 eV in r²SCAN+rVV10, more than the barrier from that side. In r²SCAN+rVV10 the opening holds the atom 2.3 eV more tightly than the perfect sheet does, so getting away costs more than passing.", "r²SCAN+rVV10": 1.34, "HSE06+rVV10": 1.19, "rev-vdW-DF2": 1.14, "RPBE": 1.1}], "agreement": {"margin": 0.1, "all methods": {"on_each_member's_sign": {"agree": 2, "disagree": 0}, "on_each_pair's_order": {"agree": 1, "disagree": 0}}, "HSE06+rVV10 against r²SCAN+rVV10": {"on_each_member's_sign": {"agree": 2, "disagree": 0}, "on_each_pair's_order": {"agree": 1, "disagree": 0}, "mean_difference": 0.02, "mean_absolute_difference_as_percent_of_the_mean_size": 21.1, "mean_absolute_difference_in_changes_between_members_as_percent_of_their_mean_size": 31.8}, "rev-vdW-DF2 against r²SCAN+rVV10": {"on_each_member's_sign": {"agree": 2, "disagree": 0}, "on_each_pair's_order": {"agree": 1, "disagree": 0}, "mean_difference": -0.04, "mean_absolute_difference_as_percent_of_the_mean_size": 19.9, "mean_absolute_difference_in_changes_between_members_as_percent_of_their_mean_size": 29.9}, "RPBE against r²SCAN+rVV10": {"on_each_member's_sign": {"agree": 2, "disagree": 0}, "on_each_pair's_order": {"agree": 1, "disagree": 0}, "mean_difference": 0.02, "mean_absolute_difference_as_percent_of_the_mean_size": 32.3, "mean_absolute_difference_in_changes_between_members_as_percent_of_their_mean_size": 48.6}}}, {"quantity": "the atom's binding energy in the deepest minimum that was found at the opening with the sheet's atoms in their places, from the free atom (positive where it binds), in eV", "methods_and_checks": ["Plane-wave PAW DFT in our DFT code, on a neutral, free-standing sheet. r²SCAN+rVV10 (in TaS₂ and NbS₂, rev-vdW-DF2) relaxed the minima and paths, which the learned potential PET-MAD-S 1.6 proposed, and the other functionals are single points at its structures. The barriers are unchecked, as we found no measured one for a metal's passage through a known opening. Against related measurements, mostly on supported sheets or bulk crystals, r²SCAN+rVV10 missed two of our marks. Taking a top under the free atom's energy plus 0.3 eV as passable, it gave 4 of 5 reported outcomes (3 of them inferred with DFT's help), but not the only one that was blocked, Au at bilayer silica. For K on graphene it gave a binding 46% (0.46 eV) stronger, and a height just over 7% lower, than those on graphite, against marks of 25% and 7%. It met our marks on 6 bond lengths in graphene's holes (1.2% off on average; 4 are EXAFS fits of N-doped carbon powders) and on adatoms' sites and magnetism (5 of 6 right, but not Co's site). The search can miss a lower path or minimum. A second one, with other random starts and twice the effort, moved 5 of 58 random cases' barriers by over 0.1 eV: one down by 0.4 eV (53%), and four up by 8 to 14%. Another learned potential led DFT to a barrier over 0.1 eV lower in 2 of 27 (by 4 to 5%), and to such a deeper minimum in 1 of 28 (by 7% of its binding). Cells about twice as large moved 10 barriers by 0.05 eV on average (1.5% of their mean, but 45% of the smallest), and their binding energies by up to 7%, though the cases that depend most on the k-mesh weren't among them. In 4 cases VASP, on the same structures, differed by up to 0.02 eV in the barrier (at most 8%) and up to 0.13 eV in the binding energy (29% of that one)."], "members": [{"member": "no defect", "r²SCAN+rVV10": 1.84, "HSE06+rVV10": 1.41, "rev-vdW-DF2": 1.35, "RPBE": 0.75}, {"member": "one Se vacancy in the upper face", "r²SCAN+rVV10": 3.41, "HSE06+rVV10": 2.8, "rev-vdW-DF2": 2.7, "RPBE": 2.06}], "agreement": {"margin": 0.1, "all methods": {"on_each_member's_sign": {"agree": 2, "disagree": 0}, "on_each_pair's_order": {"agree": 1, "disagree": 0}}, "HSE06+rVV10 against r²SCAN+rVV10": {"on_each_member's_sign": {"agree": 2, "disagree": 0}, "on_each_pair's_order": {"agree": 1, "disagree": 0}, "mean_difference": -0.52, "mean_absolute_difference_as_percent_of_the_mean_size": 19.8, "mean_absolute_difference_in_changes_between_members_as_percent_of_their_mean_size": 11.5}, "rev-vdW-DF2 against r²SCAN+rVV10": {"on_each_member's_sign": {"agree": 2, "disagree": 0}, "on_each_pair's_order": {"agree": 1, "disagree": 0}, "mean_difference": -0.6, "mean_absolute_difference_as_percent_of_the_mean_size": 22.9, "mean_absolute_difference_in_changes_between_members_as_percent_of_their_mean_size": 14.0}, "RPBE against r²SCAN+rVV10": {"on_each_member's_sign": {"agree": 2, "disagree": 0}, "on_each_pair's_order": {"agree": 1, "disagree": 0}, "mean_difference": -1.22, "mean_absolute_difference_as_percent_of_the_mean_size": 46.5, "mean_absolute_difference_in_changes_between_members_as_percent_of_their_mean_size": 16.6}}}]}